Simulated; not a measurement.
{"formula": "Li2SrSnS4", "space_group": "I-42m", "property": "large polarons", "method": {"name": "r²SCAN, by Fröhlich's model and Feynman's solution of it, from the band masses, the Born charges and the vibrations at Γ", "program": "dft", "known_error": "In our tests on six simple semiconductors and halides, the electrons' coupling lay within 20% of the value that follows from measurements in five (listed by Devreese, arXiv:cond-mat/0004497) and was half of it in CuCl (whose measured phonon we took from memory), and holes, edges of d or f bands and compounds of Pb, Bi or Po weren't tested."}, "notes": ["Spin–orbit coupling is left out. Where an edge is made of the levels of Sn, other than s levels, it can change that carrier's mass severalfold, and the other values change with the mass.", "Masses are in electron masses, at the polar phonons' energy from each band edge, and α is the Fröhlich coupling. The model leaves out short-range forces, which can trap a carrier whatever its α.", "Here k is in the reciprocal vectors of the cell that is given.", "The remaining notes are on the crystal's structure and ground state.", "The gap in r²SCAN is typically 20 to 30% too narrow, by our tests."], "values": {"electron_frohlich_coupling": 1.91, "electron_polaron_binding_meV": 69, "electron_polaron_mass_m_e": 1.0, "hole_frohlich_coupling": 2.23, "hole_polaron_binding_meV": 81, "hole_polaron_mass_m_e": 1.4, "mean_longitudinal_polar_phonon_meV": 35}, "structure": {"cell": {"a": 6.693, "c": 8.011}, "sites": [["Li", "4d", 0, 0.5, 0.25], ["Sr", "2a", 0, 0, 0], ["Sn", "2b", 0, 0, 0.5], ["S", "8i", 0.2074, 0.2074, 0.3289]], "relaxed_in": "r²SCAN", "starting_structure": "a measured one from the Crystallography Open Database"}, "ground_state": {"method": "r²SCAN", "program": "dft", "energy_above_hull_meV_per_atom": 0, "magnetic_order": "none"}, "notes_on_the_results": {"notes": ["ε∞ is 4.65 and ε₀ is 9.92, and 1/ε∞ − 1/ε₀, as a mean over directions, is 0.114. The longitudinal polar modes that screen most lie between 21 and 53 meV.", "Electrons, at the zone-boundary point k = (0, 0, 1): the conductivity mass is 0.70, and α uses ⟨√m⟩² = 0.70. Summed over the polar modes, α is 1.91, and with a mean phonon of 35 meV the length √(ħ/2mω) is 12.4 Å. The polaron is bound by 69.5 meV, and its mass is 1.0. Another valley at Γ, 0.09 eV further from the gap, is left out.", "Holes, at the zone-boundary point k = (0, 0, 1): the conductivity mass is 0.90, and α uses ⟨√m⟩² = 0.93. Summed over the polar modes, α is 2.23, and with a mean phonon of 35 meV the length √(ħ/2mω) is 10.8 Å. The polaron is bound by 80.9 meV, and its mass is 1.4."]}, "run_times": {"this_property": ["r²SCAN DFPT Γ-point phonons, permittivity and Born charges with their ground state (8 atoms, 5×5×5 k-mesh, further k-points of its own for the field's response): 12 s on 16 vCPUs (AMD EPYC).", "r²SCAN single point with band energies, 4 runs (8 atoms, 75 k-points): from 4 s (bands at 3 k-points) to 10 s (bands at 18 k-points) on 4 vCPUs, summing to 31 s.", "Together these used 5.3 vCPU-minutes."]}}